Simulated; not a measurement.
{"formula": "CsMn2InCl6", "space_group": "C2/c", "property": "magnetic ground state among collinear orders", "method": {"name": "r²SCAN+U+rVV10 (U = 1.7 eV on Mn)", "program": "dft", "known_error": "On oxides and halides with a U in our tests, it told rightly whether a magnet has a net moment or is an antiferromagnet in 158 of 184, missed measured ordered moments by 0.3 μB on average, and gave an order to 10 of 11 that really have none. Its competing phases and elements may have used any of our builds. Put on one zero, their energies agreed within 0.13 meV per atom in nine of ten, but about one magnetic run in fifty ended in another state."}, "notes": ["The moments are spins alone, and a site's is that within a sphere whose radius is about 0.4 of its atom's shortest bond.", "A label such as Cl3 counts that element's sites, in the structure's order.", "In our tests on five chlorides and bromides, the gap in r²SCAN with a U was up to 1.5 eV too narrow."], "caution": "Some of these results are doubtful; see the notes after them.", "structure": {"cell": {"a": 14.219, "b": 12.052, "c": 7.258, "beta": 106.61}, "sites": [["Cs", "4e", 0, 0.204, 0.25], ["Mn", "8f", 0.223, 0.0843, 0.7607], ["In", "4e", 0, 0.6402, 0.25], ["Cl", "8f", 0.1075, 0.4465, 0.1536], ["Cl", "8f", 0.1327, 0.0266, -0.0163], ["Cl", "8f", 0.1982, 0.2722, 0.694]], "relaxed_in": "r²SCAN+U+rVV10 (U = 1.7 eV on Mn)", "starting_structure": "a calculated one from the Alexandria database"}, "values": {"magnetic_order": "antiferromagnetic", "kind_of_order_is_decided_in_this_method": true, "net_moment_μB_per_formula_unit": 0.0, "site_moments_μB": {"Mn": [4.3, -4.3], "Cl3": [0.04, -0.04]}, "list_of_orders": [{"order": "spins opposed in all of the Mn–Mn pairs at 4.16 Å, all at 5.20 Å and all at 6.30 Å", "energy_meV_per_magnetic_atom": -15.8}, {"order": "the ground state's order (spins opposed in all of the Mn–Mn pairs at 4.16 Å, all at 5.20 Å and none at 6.30 Å)", "energy_meV_per_magnetic_atom": -15.8}, {"order": "spins opposed in all of the Mn–Mn pairs at 4.16 Å, none at 5.20 Å and none at 6.30 Å", "energy_meV_per_magnetic_atom": -15.5}, {"order": "spins opposed in all of the Mn–Mn pairs at 4.16 Å, none at 5.20 Å and all at 6.30 Å", "energy_meV_per_magnetic_atom": -15.5}, {"order": "parallel spins", "energy_meV_per_magnetic_atom": 0}]}, "ground_state": {"method": "r²SCAN+U+rVV10", "program": "dft", "energy_above_hull_meV_per_atom": 98}, "notes_on_the_results": {"notes": ["By their coarse meshes of k-points, the list's energies can be several meV off.", "The crystal's relaxation moved far from the starting structure.", "Spins are opposed in all of the Mn–Mn pairs at 4.16 Å and in all at 5.20 Å. The spins form alternating (001) layers, 3.5 Å apart.", "This is the lowest state found from 15 collinear starts. The list's distances and energies, per Mn, are from rougher runs with fewer k-points, on the structure relaxed from parallel spins. With the full k-points, and relaxed only where that promised a gain, this state lies 15.8 meV per Mn below parallel spins. Relaxing this order promised next to no gain, so its structure is the one to which the parallel start relaxed. The list leaves out further states, from −8.2 up."]}}